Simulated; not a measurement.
{"formula": "Zr8ON2", "space_group": "C2/m", "property": "surface energy and work function", "of": {"face": "(0 0 1)", "termination": "half a plane of O, with Zr4N at 1.22 Å beneath it as cut"}, "method": {"name": "r²SCAN on a slab", "program": "dft", "known_error": "In our r²SCAN tests, work functions were 0.2 eV too low on average and up to 0.7 (37 faces of 16 crystals), and five elements' mean surface energies within 21% of measurement; compounds' are untested."}, "notes": ["The surface stress is rough: in our test on one face of a metal, it went from 0.8 to 1.9 N/m with the mesh and the thickness.", "The cut leaves half of one plane on each side, and a face that ends in a whole plane can have very different values.", "The cut breaks 32.9 Zr–Zr (3.06 to 3.34 Å), 7.6 Zr–O (2.23 to 2.28 Å) and 5.1 Zr–N (2.47 Å) bonds per nm², for the two new faces together.", "The slab is bare and stoichiometric. A learned potential (PET-OMat) chose its cut and starting positions, from which r²SCAN relaxed it. A reconstruction may have been missed, and no other thickness was tried."], "structure": {"cell": {"a": 10.286, "b": 7.688, "c": 4.88, "beta": 91.27}, "sites": [["Zr", "4i", 0.1741, 0, 0.7341], ["Zr", "4i", 0.3904, 0, 0.2469], ["Zr", "8j", 0.1058, 0.2143, 0.2387], ["O", "2a", 0, 0, 0], ["N", "4i", 0.3858, 0, 0.7399]], "relaxed_in": "r²SCAN", "starting_structure": "a calculated one from the Alexandria database", "slab": {"atoms": 66, "thickness_A": 14.6, "surface_cell": {"a": 6.42, "b": 12.63, "gamma": 102.7}}}, "values": {"surface_energy_J_per_m2": 1.73, "work_function_eV": 3.78, "tensile_surface_stress_averaged_over_directions_N_per_m": 1.8, "outer_atoms_move_out_from_slab_middle_A": {"O": -0.23}}, "ground_state": {"method": "r²SCAN", "program": "dft", "energy_above_hull_meV_per_atom": 10, "magnetic_order": "none"}, "notes_on_the_results": {"notes": ["Another cut of this face gives 1.73 J/m², as the mean of its two sides."]}, "run_times": {"this_property": ["The learned potential PET-OMat, first guess at the structure, which DFT may not use (11 atoms): 10 s on 4 vCPUs (Intel Xeon).", "The learned potential PET-OMat, screening and relaxations of candidate slabs, 3 runs (at most 112 atoms): from 37 s (1 face) to 4.0 min (12 faces) on 16 vCPUs (AMD EPYC), summing to 5.6 min.", "r²SCAN relaxation in a fixed cell, 2 runs (cell with vacuum): 64 s (33 atoms, 36 k-points, 5 steps) and 2.3 min (66 atoms, 18 k-points, 8 steps) on 16 vCPUs (AMD EPYC).", "r²SCAN relaxation in a fixed cell (22 atoms, 40 k-points, cell with vacuum, 5 steps): 58 s on 4 vCPUs (Intel Xeon 6975P-C).", "r²SCAN single point, 4 runs: from 48 s (11 atoms, 1,134 k-points) to 5.2 min (33 atoms, 81 k-points, cell with vacuum) on 4 vCPUs (Intel Xeon), summing to 12 min.", "r²SCAN single point (66 atoms, 45 k-points, cell with vacuum): 2.2 min on 16 vCPUs (AMD EPYC).", "r²SCAN single point (22 atoms, 630 k-points): 6 s on one H100 GPU.", "r²SCAN relaxation in a fixed cell, 3 runs (cell with vacuum): from 76 s (22 atoms, 48 k-points, 6 steps) to 1.9 min (44 atoms, 24 k-points, 7 steps) on 16 vCPUs (Intel Xeon), summing to 5.0 min.", "r²SCAN single point, 6 runs: from 76 s (11 atoms, 1,188 k-points) to 2.4 min (22 atoms, 660 k-points) on 16 vCPUs (Intel Xeon), summing to 11 min.", "Together these used 8.1 vCPU-hours and 6 s of an H100.", "These runs were for 6 cuts of its faces together."]}}